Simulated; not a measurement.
{"formula": "Ba2SiO4", "space_group": "Pnma", "property": "elastic stiffness", "method": {"name": "r²SCAN, from the stresses under strains of about 1% with the atoms relaxed, at 0 K", "program": "dft", "known_error": "In our tests of r²SCAN on semiconductors and insulators without moments, the bulk modulus was typically 6% from the measured one (167 crystals), and the shear modulus 4%, mostly too high (57)."}, "notes": ["The constants are the independent ones, in Voigt's notation, with x along a and y in the plane of a and b.", "The first three moduli are a polycrystal's, as Hill's means of Reuss's and Voigt's bounds, and they give the sound speeds and the Debye temperature. The hydrostatic bulk modulus is a single crystal's, in the limit of zero pressure. The minimum conductivity is Cahill's estimate of what vibrations alone would carry in the same solid fully disordered, at high temperature, and isn't the crystal's.", "An elastically stable crystal can still have unstable vibrations.", "The remaining notes are on the crystal's structure and ground state.", "A crystal with this formula and space group has been made, but this one began from another, predicted structure, and needn't have the same arrangement of atoms.", "The gap in r²SCAN is typically 20 to 30% too narrow, by our tests."], "caution": "The crystal's structure or ground state is in some doubt; see the notes after the results.", "structure": {"cell": {"a": 12.387, "b": 7.808, "c": 5.415}, "sites": [["Ba", "4a", 0, 0, 0], ["Ba", "4c", 0.2145, 0.25, 0.4833], ["Si", "4c", 0.3985, 0.25, 0.9365], ["O", "4c", 0.022, 0.25, 0.6811], ["O", "4c", 0.4059, 0.25, 0.2378], ["O", "8d", 0.1639, 0.5799, 0.3259]], "relaxed_in": "r²SCAN", "starting_structure": "a guess, made by putting other elements into a known structure and scaling its cell"}, "values": {"bulk_modulus_GPa": 64.9, "shear_modulus_GPa": 25.1, "young_modulus_GPa": 66.7, "poisson_ratio": 0.33, "elastically_stable": true, "elastic_constants_GPa": {"C11": 67.6, "C12": 55.9, "C13": 54.4, "C22": 101, "C23": 56.1, "C33": 97.5, "C44": 41.4, "C55": 37.1, "C66": 27.6}, "density_g_per_cm3": 4.65, "hydrostatic_bulk_modulus_GPa": 63.2, "bulk_modulus_bounds_GPa": [63.2, 66.6], "shear_modulus_bounds_GPa": [22.3, 27.9], "universal_anisotropy_index": 1.3, "bulk_over_shear_modulus": 2.58, "young_moduli_along_x_y_z_GPa": [28.5, 52.9, 51.5], "linear_compressibilities_along_x_y_z_per_TPa": [10.2, 2.51, 3.12], "longitudinal_sound_speed_km_per_s": 4.6, "transverse_sound_speed_km_per_s": 2.32, "mean_sound_speed_km_per_s": 2.61, "debye_temperature_K": 292, "minimum_lattice_thermal_conductivity_W_per_m_K": 0.73}, "measured": ["Measured: density 5.48 g/cm³ (Eu2+-activated phosphor).", "Measured: density 5.4 g/cm³."], "ground_state": {"method": "r²SCAN", "program": "dft", "energy_above_hull_meV_per_atom": 104, "magnetic_order": "none"}, "notes_on_the_results": {"notes": ["The remaining notes are on the crystal's structure and ground state.", "The crystal lies 104 meV per atom above another structure of this formula, one from the Materials Project in space group Pnma too but with its atoms arranged differently."]}, "run_times": {"this_property": ["r²SCAN relaxation in a fixed cell for the elastic constants, 7 runs (28 atoms, 36 k-points): from 10 s (2 steps) to 26 s (5 steps) on 16 vCPUs, summing to 2.2 min."]}}